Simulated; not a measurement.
{"material": "amorphous Bi₆₇W₃₃ oxide", "family": "optical oxide films and glasses", "design": {"base": "Bi", "second": "W", "second_percent": 33, "third": null, "third_percent": 0, "fourth": null, "fourth_percent": 0}, "nominal_atomic_percent": {"Bi": 22.37, "O": 66.61, "W": 11.02}, "method": "One cell of this glass, which learned potentials quenched from the melt and DFT then relaxed. One cell's values scatter about the glass's. Springs kept the hot anions from pairing. So fast a quench leaves more disorder than a real glass has, and the composition may really crystallise or unmix. VASP then calculated the cells in r²SCAN+rVV10 at one k-point, without spin. A cell counts as relaxed if no force is over 0.15 eV/Å. A learned potential proposes how the ions follow a strain or a field, and directions in which it slides are pinned. That can leave one cell's modulus a fifth too high. The moduli are Voigt's averages, an upper bound. Neighbours are counted within 1.32 times the cation's usual distance to its three nearest anions, and their means are over the cations. The mean bond length averages each kind of bond's median. The formation energy is from the elements' crystals and molecules, whose runs had their own cutoff and k-meshes, with no correction. The electrons' responses are plain r²SCAN's. ε∞ and the Born charges are from our DFT code, by perturbation theory on a 3×3×3 mesh, and the ions' part of κ from its r²SCAN+rVV10 forces at one k-point. For the charges and the ions' part, our DFT code first relaxed each cell's atoms and volume again, in r²SCAN+rVV10. ε∞, the other values and any relaxed structure shown are of the cells as VASP had relaxed them. The spectrum is VASP's, of independent electrons on a 2×2×2 mesh, with the empty bands raised by HSE06's shift. Tauc's line is fitted where α is 30,000 to 200,000 per cm, and no gap is given where it ends well below the cells' lowest transitions. The index is at 633 nm, from our DFT code's ε∞, with that spectrum's dispersion.", "check_against_measurements": {"summary": "Against measurements on dense films and bulk glasses of oxides and oxynitrides, this method's mean error, and its root-mean-square error in a change, were: density 1% low and 5% (45 cases); Young's modulus 18% low and 21% (29 cases); index 1% high and 3% (34 cases); dielectric constant κ 3% low and 37% (76 cases); Tauc gap 13% low and 23% (31 cases, and 1 with no value). Over amorphous materials of all sorts, they were 1% high and 2% for 50 bond lengths, and 1% high and 13% for 53 coordination numbers. No formation energy or thermal conductivity was compared. Those cases had ε∞, the Born charges and the forces from VASP, so the index and κ with our DFT code's haven't been compared with measurements.", "properties": {"density": {"bar": "met", "least_change_taken_as_resolved": "12%"}, "Young's modulus": {"bar": "missed, with an error in a change of 21% (23% among films), against a bar of 11% and 64% for predicting no change", "least_change_taken_as_resolved": "26%"}, "refractive index": {"bar": "missed, with an error in a change of 4.1% among films, against a bar of 3.5% and 19% for predicting no change", "least_change_taken_as_resolved": "7%"}, "dielectric constant κ": {"bar": "missed, with an error in a change of 37% (45% among films), against a bar of 15% and 90% for predicting no change", "least_change_taken_as_resolved": "57%"}, "Tauc gap": {"bar": "missed, with an error in a change of 23%, against a bar of 9% and 39% for predicting no change", "least_change_taken_as_resolved": "26%"}, "mean bond length": {"bar": "missed, with an error in a change of 2.7% among films, against a bar of 2% and 22% for predicting no change", "least_change_taken_as_resolved": "4%"}, "mean coordination number": {"bar": "missed, with an error in a change of 13% (15% among films), against a bar of 10% and 69% for predicting no change", "least_change_taken_as_resolved": "17%"}}}, "atoms_in_the_cell": {"Bi": 22, "O": 66, "W": 11}, "density_g_per_cm3": 7.7, "youngs_modulus_gpa": 52.731, "mean_coordination": 5.697, "mean_bond_length_angstrom": 2.196, "formation_energy_ev_per_atom": -1.784, "static_dielectric_constant": 28.038, "refractive_index": 2.215, "tauc_gap_ev": 3.55, "bulk_modulus_gpa": 38.936, "shear_modulus_gpa": 20.69, "electronic_dielectric_constant": 4.605, "hse06_gap_between_levels_at_gamma_ev": 3.769, "failures": [], "structure_from_the_learned_potential": {"cubic_cell_side_angstrom": 12.385, "positions_angstrom": {"Bi": [[0.196, 11.464, 4.482], [12.175, 12.381, 10.016], [11.507, 4.896, 1.74], [2.653, 8.831, 9.701], [2.442, 7.804, 6.516], [8.155, 3.874, 7.457], [0.097, 2.428, 7.004], [11.668, 9.524, 7.311], [0.73, 5.583, 8.737], [7.801, 7.22, 6.258], [2.184, 11.727, 7.45], [4.437, 3.532, 1.387], [2.747, 2.419, 9.599], [5.223, 6.681, 8.833], [8.565, 2.767, 3.705], [5.883, 10.343, 7.468], [7.671, 1.882, 11.656], [10.294, 1.108, 1.34], [10.652, 5.371, 5.5], [4.864, 4.954, 5.597], [5.237, 8.381, 12.378], [8.593, 11.404, 4.589]], "O": [[4.85, 3.64, 7.287], [4.172, 5.617, 0.775], [3.236, 4.012, 3.111], [7.407, 5.279, 9.369], [5.557, 12.345, 6.675], [10.43, 7.067, 2.912], [11.377, 2.062, 9.49], [1.549, 3.549, 8.179], [3.78, 1.382, 7.936], [6.941, 5.26, 6.314], [0.847, 10.038, 5.937], [6.386, 9.757, 5.165], [9.041, 9.519, 3.488], [3.69, 8.87, 4.728], [9.429, 0.844, 3.769], [3.22, 9.418, 7.661], [2.96, 7.391, 11.685], [4.772, 1.046, 11.08], [0.454, 7.889, 7.828], [3.031, 1.522, 1.534], [6.478, 6.791, 11.391], [2.781, 3.657, 0.168], [3.449, 11.386, 9.734], [8.033, 10.839, 7.563], [12.046, 9.417, 3.152], [9.108, 5.871, 11.902], [9.472, 3.525, 5.679], [6.237, 11.343, 9.527], [5.946, 7.068, 4.313], [8.057, 0.996, 9.319], [9.339, 5.954, 7.105], [10.796, 8.056, 5.471], [1.308, 0.944, 8.815], [2.75, 6.937, 8.642], [2.163, 5.015, 10.51], [0.37, 5.385, 3.59], [4.422, 2.011, 5.107], [1.311, 1.746, 11.446], [0.457, 0.644, 1.382], [10.336, 3.525, 2.934], [6.76, 4.064, 12.091], [12.021, 4.712, 6.899], [9.487, 11.388, 0.945], [0.614, 10.792, 8.669], [7.239, 11.367, 2.584], [10.657, 10.921, 5.125], [4.668, 10.543, 12.071], [0.979, 2.83, 4.925], [8.977, 3.564, 10.589], [5.266, 9.091, 2.369], [8.76, 10.818, 10.513], [7.286, 9.332, 0.443], [10.447, 11.979, 8.646], [2.397, 5.118, 5.379], [9.886, 1.327, 11.575], [1.096, 5.882, 0.698], [6.866, 12.113, 12.22], [0.698, 0.364, 6.183], [0.813, 3.346, 2.06], [6.728, 7.927, 7.893], [6.931, 2.279, 6.444], [11.402, 3.201, 0.104], [11.467, 4.657, 10.168], [8.329, 1.983, 1.363], [4.771, 8.558, 9.975], [4.474, 6.673, 6.728]], "W": [[8.686, 11.746, 9.057], [7.739, 10.99, 0.93], [2.565, 5.682, 12.154], [7.598, 5.397, 11.178], [5.328, 8.724, 4.092], [10.602, 8.604, 3.753], [5.14, 1.788, 6.664], [1.675, 4.215, 4.04], [10.73, 3.164, 10.785], [4.901, 11.709, 10.71], [1.466, 1.999, 0.885]]}}, "structure_relaxed_by_dft": {"cubic_cell_side_angstrom": 11.829, "positions_angstrom": {"Bi": [[0.468, 10.733, 3.905], [11.536, 0.407, 9.591], [10.663, 5.386, 1.588], [2.073, 8.4, 9.289], [2.211, 7.278, 6.079], [7.793, 3.796, 7.261], [0.393, 2.519, 6.312], [11.063, 9.263, 6.989], [0.506, 5.318, 8.401], [7.737, 7.23, 6.466], [2.182, 11.23, 6.973], [4.601, 2.319, 1.186], [2.755, 2.355, 9.072], [4.746, 6.115, 8.599], [7.903, 2.931, 3.724], [5.415, 9.618, 7.693], [7.799, 1.074, 11.346], [10.18, 1.78, 1.764], [10.191, 5.363, 5.099], [4.883, 4.844, 5.018], [4.901, 7.832, 0.154], [8.072, 11.504, 4.779]], "O": [[5.566, 3.25, 6.726], [3.91, 5.462, 11.202], [3.542, 3.655, 2.677], [6.948, 5.038, 9.167], [5.54, 11.468, 6.207], [9.382, 6.825, 2.843], [11.006, 2.578, 9.135], [1.837, 3.603, 7.533], [3.758, 1.348, 7.218], [6.867, 5.352, 5.863], [0.843, 9.423, 5.592], [5.948, 8.885, 5.432], [8.198, 9.292, 2.935], [3.253, 8.529, 4.411], [9.157, 1.229, 3.777], [3.101, 8.828, 7.371], [1.392, 6.544, 10.962], [4.49, 1.131, 10.922], [0.339, 7.664, 7.834], [3.054, 0.677, 1.522], [6.502, 6.338, 11.491], [2.851, 3.013, 0.161], [3.392, 10.998, 9.275], [7.722, 9.988, 7.459], [11.279, 8.758, 2.488], [8.77, 4.79, 0.047], [9.121, 3.492, 5.451], [6.04, 10.651, 9.774], [5.399, 6.659, 3.635], [7.26, 1.024, 8.35], [9.124, 5.739, 7.141], [10.121, 7.903, 5.136], [1.234, 1.087, 8.126], [2.475, 6.429, 8.353], [1.515, 4.047, 10.123], [0.146, 5.029, 3.345], [4.517, 1.734, 4.514], [1.379, 1.264, 10.768], [0.354, 0.191, 1.127], [9.721, 3.815, 2.706], [6.053, 3.565, 11.6], [11.825, 4.843, 6.274], [8.506, 11.161, 0.931], [0.624, 10.364, 8.298], [6.75, 11.48, 3.128], [10.238, 10.401, 4.302], [3.887, 9.892, 11.738], [1.636, 3.026, 4.612], [8.317, 3.111, 10.098], [5.311, 9.339, 2.586], [8.913, 11.121, 9.951], [6.728, 8.956, 0.49], [9.895, 0.134, 7.509], [2.663, 5.546, 4.258], [9.934, 1.483, 11.285], [1.735, 5.135, 1.436], [5.881, 11.481, 0.615], [0.831, 0.338, 5.465], [0.99, 2.628, 2.064], [6.287, 7.566, 7.995], [7.132, 1.587, 5.503], [11.122, 3.561, 0.224], [10.372, 5.067, 9.827], [8.063, 2.1, 1.379], [4.373, 7.913, 9.845], [4.253, 6.362, 6.353]], "W": [[8.362, 11.476, 8.308], [7.013, 10.429, 1.586], [2.222, 5.046, 11.502], [7.188, 4.783, 10.965], [4.979, 8.358, 4.022], [9.804, 8.515, 3.413], [5.22, 1.443, 6.068], [1.891, 4.235, 3.292], [10.118, 3.449, 10.491], [4.554, 11.17, 10.647], [1.59, 1.433, 0.836]]}}, "run_times": ["melt and quench on the learned potential PET-MAD-S 1.6, 6 runs (99 to 104 atoms): 4,823 to 16,939 s each on 4 vCPUs (AMD EPYC, Intel Xeon).", "r²SCAN response to a field in our DFT code, 8 runs (99 atoms): 34 to 55 s each on one H100.", "r²SCAN+rVV10 relaxation in our DFT code, 4 runs (99 atoms): 77 to 167 s each on 8 vCPUs (AMD EPYC, Intel Xeon).", "r²SCAN+rVV10 force constants in our DFT code, along moves proposed by the learned potential PET-MAD-S 1.6, 4 runs (99 atoms): 217 to 951 s each on 8 vCPUs (AMD EPYC, Intel Xeon)."]}